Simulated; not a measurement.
{"formula": "KCoNpN3", "space_group": "P-1", "property": "band gap", "method": {"name": "HSE06, without phonons or spin–orbit coupling", "program": "dft", "known_error": "We have no test on such magnets, and in our tests on four magnetic dioxides of actinides HSE06 missed the measured gap by 0.3 eV on average."}, "notes": ["Whether the gap is direct is judged in the zone of the magnetic cell, which is twice as large as the crystal's primitive cell and folds its bands.", "HSE06 can open a false gap in a magnetic chalcogenide, pnictide or intermetallic compound of V, Cr, Fe, Co or Ni that is really a metal, or make a real gap far too wide: in one of our tests three times the measured one.", "Spin–orbit coupling, which is left out, splits a partly filled f shell, and may change this gap markedly.", "The remaining notes are on the crystal's structure and ground state.", "One of its competing phases is an azide, and r²SCAN makes azides too stable beside N₂. So an azide can seem stable though the real one would release energy by giving off N₂.", "A partly filled 5f shell has several states in r²SCAN, and a calculation can end in one that is up to 0.1 eV per atom above the lowest, with another gap and another ranking of the magnetic orders. An order of the 5f electrons can distort a crystal far more here than it really does: in our tests it strained a cubic one by 3.5%.", "The ground state's moments on neptunium are the spins alone, without the orbital moments that spin–orbit coupling brings. The real moments on neptunium, and their order, may be quite different, or they may vanish.", "r²SCAN puts the filled 5f levels of neptunium too high and the empty ones too low, so the real gap may be much wider than r²SCAN's.", "r²SCAN can choose the wrong magnetic order, or give one to a crystal that really has none.", "r²SCAN puts the magnetic metals Cr, Fe and Co too low in energy beside many of their compounds, so this crystal's energy above the hull may be too high."], "caution": "The crystal's structure or ground state is in some doubt; see the notes after the results.", "values": {"band_gap_eV": 0.56, "gap_type": "indirect", "least_direct_gap_eV": 0.68, "band_gap_with_spin_orbit_eV": null}, "structure": {"cell": {"a": 3.457, "b": 7.607, "c": 7.993, "alpha": 75.17, "beta": 89.35, "gamma": 87.03}, "sites": [["K", "2i", 0.2345, 0.1938, 0.2771], ["Co", "2i", 0.2417, 0.073, 0.9044], ["Np", "2i", 0.2675, 0.6642, 0.3408], ["N", "2i", 0.1962, 0.1615, 0.6572], ["N", "2i", 0.269, 0.8455, 0.0554], ["N", "2i", 0.2862, 0.5212, 0.6388]], "relaxed_in": "r²SCAN", "starting_structure": "a calculated one from the Alexandria database"}, "ground_state": {"method": "r²SCAN", "program": "dft", "energy_above_hull_meV_per_atom": 81, "band_gap_eV": 0.11, "band_gap_with_spin_orbit_eV": 0.09, "magnetic_order": "antiferromagnetic"}, "notes_on_the_results": {"notes": ["HSE06 with spin–orbit coupling isn't set up here for magnets. The change that the coupling makes in r²SCAN would leave a gap of 0.55 eV, but what it does to this partly filled shell there needn't hold in HSE06.", "The remaining notes are on the crystal's structure and ground state.", "The crystal's relaxation began in space group P2_1/m with 12 atoms in the primitive cell, and didn't keep that symmetry.", "Against the structure on which the magnetic orders were first compared, the lowest one's relaxation strains the crystal by up to 2.9% and shifts atoms by up to 0.19 Å."]}, "run_times": {"this_property": ["HSE06 single point with band energies, 5 runs (24 atoms, 3×3×3 k-mesh, spin-polarised): from 36 min (bands at 10 k-points) to 69 min (bands at 15 k-points) on 16 vCPUs (Intel Xeon), summing to 4.4 h.", "PBEsol+U single point, 2 runs (24 atoms, 8 k-points, spin-polarised): 51 to 83 s each on 4 vCPUs (Intel Xeon).", "PBEsol+U search for the lowest filling of the orbitals (24 atoms, 8 k-points, spin-polarised, light settings): 3.1 min on 4 vCPUs (Intel Xeon).", "HSE06 single point with band energies, with its SCF unconverged (24 atoms, 3×3×3 k-mesh, bands at 10 k-points, spin-polarised): 11 min on 16 vCPUs (Intel Xeon).", "Together these used 74 vCPU-hours."]}}